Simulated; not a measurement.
{"formula": "Cu2InGaS4", "space_group": "I-4", "property": "barrier to an ion's migration", "of": {"ion": "Cu", "charge": 1, "mechanism": "vacancy", "path": "the easiest"}, "method": {"name": "r²SCAN in a supercell, on paths from nudged elastic bands in the learned potential PET-MAD", "program": "The DFT code, with UPET 0.3.1 and ASE 3.30 for the paths", "known_error": ""}, "notes": ["The barrier is the least energy, above the lowest form of one isolated vacancy, at which the hops that were found join into an endless path. The energy to make the vacancy, its binding to other defects, and zero-point motion are left out.", "The supercell has 64 atoms and repeats every 10.8 Å, with the crystal's lattice held. The vacancy is made by removing Cu⁺, against a uniform background charge, so no polaron goes with it.", "The potential's own figures, the neighbours at the saddle and the size corrections come from structures that the learned potential PET-MAD relaxed and DFT didn't. The potential was trained on r²SCAN, and has no notion of charge.", "Each energy has its own size correction, for the strain between the defect and its periodic copies, which the potential finds in a cell of 320 atoms.", "An element's sites are numbered in the order in which the structure lists them.", "The search follows a limited number of forms and hops, and can miss a lower path.", "Fixed settings of the search for hops, unless a run says otherwise: BFGS relaxes the defect's forms to 0.015 eV/Å or for 150 steps, whichever comes first. Each hop is first relaxed halfway along, in up to 5 of the roomiest ways past the atoms in between. Only hops that may bear on a barrier, and a few more, get a band, by one of those ways. Another way gets one only if its middle lies below that band's top, so a lower way can be missed. A band starts with 5 to 9 images between its ends, and has springs of 1 eV/Å² and the improved tangent. FIRE moves it to 0.3 eV/Å or for 25 steps, and then, with its top image climbing and looser limits for the others, to 0.04 eV/Å or for 80 steps. A band that passes a resting place is split there. A top image that hasn't settled is then moved on its own, by BFGS. A hop is given up if its ends relax to other places, if over 0.12 eV/Å is left on its top image, or if an atom jumps over 2.2 Å between images. In a larger cell BFGS relaxes each form and saddle to 0.01 eV/Å or for 110 steps, with a saddle kept from moving along its unstable mode, or along its band if none is found. It counts as lost there if its fastest atom's distance to one of its 4 nearest neighbours changes by over 0.3 Å. Any band still running 120 minutes into the search is stopped, and so is any relaxation at 180 minutes.", "Fixed settings of the denser bands in PET-MAD: up to 12 hops that still have no saddle, and may decide the easiest path or the barrier that was asked for, get such bands from two starts, and keep the lower. Those have 7 to 35 images between their ends, whatever number the run has set, and springs of 5 eV/Å². FIRE moves them whole for up to 250 steps, and only then do their top images climb, by BFGS. They are given up 220 minutes into the search, and in this potential the search's other two limits on time are 180 minutes longer than usual.", "Fixed settings of DFT's correction of a hop: it takes up to 10 quasi-Newton steps, which start from the potential's force constants and move no atom over 0.2 Å. They end once the next is predicted to change the energy by under 0.02 eV, or 0.06 after the last that is allowed, and that change is added. A saddle whose first forces reach 0.15 eV/Å (rms) is also tested by a step off it, if any step is left.", "The remaining notes are on the crystal's structure and ground state.", "r²SCAN puts Cu's and Ag's filled d levels too high, so such a compound's gap is typically 0.6 to 1.1 eV too narrow, and can close."], "values": {"barrier_eV": 1.09, "path_crosses_the_crystal": "in all three directions", "hops_calculated_in_DFT": [{"between": "Cu2 and Cu1", "length_Å": 3.83, "direction": "along ⟨201⟩", "saddle_above_the_lowest_form_eV": 1.09}, {"between": "Cu2 and Cu2", "length_Å": 5.42, "direction": "along a", "saddle_above_the_lowest_form_eV": 1.29}], "energy_above_the_lowest_form_eV": {"Cu2": 0.0, "Cu1": 0.02}, "neighbours_of_the_moving_ion": {"at_the_limiting_saddle": "2 S at 2.16 to 2.25 Å, 1 more S at 2.54 Å and 1 Ga at 2.77 Å", "nearest_other_atom_there": "S at 2.91 Å", "nearest_S_there_had_they_not_moved": "1.91 to 2.18 Å", "nearest_S_when_it_is_on_its_lattice_site": "4 at 2.30 Å"}, "size_correction_in_the_barrier_eV": -0.01, "by_the_learned_potential_alone": {"barrier_eV": 1.06, "energies_along_the_limiting_hop_without_size_correction_eV": [0.0, 0.21, 0.68, 1.07, 1.0, 0.88, 0.56, 0.19, 0.01], "limiting_hop_bows_by_Å": 0.9}}, "structure": {"cell": {"a": 5.416, "c": 10.839}, "sites": [["Cu", "2a", 0, 0, 0], ["Cu", "2c", 0, 0.5, 0.25], ["In", "2b", 0, 0, 0.5], ["Ga", "2d", 0, 0.5, 0.75], ["S", "8g", 0.2342, 0.2363, 0.8685]], "relaxed_in": "r²SCAN", "starting_structure": "a calculated one from the Open Quantum Materials Database"}, "ground_state": {"method": "r²SCAN", "program": "dft", "energy_above_hull_meV_per_atom": 4, "magnetic_order": "none"}, "notes_on_the_results": {"notes": ["As the potential relaxes it, without DFT, the vacancy is lowest at Cu2. It is 0.01 eV higher at Cu1.", "For the lowest vacancy, the limiting saddle, the other form and the other saddle, DFT's energy is that of a structure which the potential relaxed and DFT didn't, since DFT's forces on it were already small.", "On the potential's vacancy and saddle, r²SCAN found forces of 0.03 eV/Å (rms), for which the change from relaxing, under 0.02 eV, was only estimated.", "Of 3 candidate hops, the potential has a finished band for each. With no correction for the cell's size, it has the limiting hop's top at 1.07 eV. The lowest hop that this calculation left to the potential is one from Cu1 to Cu1, of 5.42 Å along a, with its top at 1.49 eV.", "In the supercell the potential has 1.07 eV for the saddle that limits its own easiest path, and on the same structures, with no atom moved, a second potential, PET-OMat, has 1.07 eV."]}, "run_times": {"this_property": ["The learned potential PET-MAD, relaxations and nudged elastic bands for a vacancy's hops, then single points of the smaller cell in PET-OMat (63 atoms, at least 3 paths, minima and saddles relaxed again with 319 atoms): 3.2 min on 16 vCPUs (AMD EPYC).", "The learned potential PET-MAD, finite-difference Hessian to precondition DFT's steps, 4 runs (63 atoms): 71 to 76 s each on 4 vCPUs (AMD EPYC), summing to 4.9 min.", "r²SCAN single point, 4 runs (63 atoms, 9 k-points, charged cell): 14 to 32 s each on 16 vCPUs, summing to 85 s.", "Together these used 93 vCPU-minutes."]}}